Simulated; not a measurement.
{"formula": "Y2Co2Si", "space_group": "C2/c", "property": "orbital make-up of the electronic states", "method": {"name": "r²SCAN, with Löwdin's projections of the states", "program": "our DFT code", "known_error": "In our tests on 61 crystals, our DFT code and VASP agreed within 0.05 eV on a centre and 1 point on a share nine times in ten, but another choice of orbitals often changes a share by 10 to 60% of itself, and typically moves a centre by 0.1 eV, or by 0.3 for an early metal's d and 0.7 for a metal's p."}, "notes": ["Our DFT code projects the states on free atoms' orbitals, made orthogonal by Löwdin's method, and our own script averages over energy, so counts and shares are approximate.", "A shell's centre is the mean energy of the middle 80% of its filled states, over all its element's atoms, and its marks are the means around their 10% and 90% points. Its count includes its share of the bonds, so a formally empty shell has one too.", "Energies are from the Fermi level, and states are counted down to −12 eV, or −17 for Y 4d and Si 3p. A shell may have gaps between its marks, so its centre is a mean and needn't be a level. Weight in a distant band can pull a mark far out, and the centre too.", "Densities of states are of both spins, and are converged to about 5%, except beside narrow peaks and in dips. Those at the Fermi level are averaged over about 0.1 eV, so beside a steep edge they take in its tail.", "The rest of the states lies in shells that aren't named, such as most elements' outer s, or in no orbital, as between the atoms. Most metals' empty p shells aren't projected on, so their neighbours' counts and shares take in part of that weight.", "The d shell of Y is wide enough to take in part of the neighbours' states, so its weight in the filled states and at the Fermi level can be too high.", "The remaining notes are on the crystal's structure and ground state.", "r²SCAN puts the magnetic metals Cr, Fe and Co too low in energy beside many of their compounds, so one that has been made can seem unstable, most of all where that element is among its competing phases.", "r²SCAN can give a metal moments that are too large, or that the real one lacks, and can choose the wrong order."], "structure": {"cell": {"a": 8.992, "b": 5.416, "c": 7.482, "beta": 103.21}, "sites": [["Y", "8f", 0.1485, 0.1409, 0.1474], ["Co", "8f", 0.1387, 0.3607, 0.5025], ["Si", "4e", 0, 0.6171, 0.25]], "relaxed_in": "r²SCAN", "starting_structure": "a calculated one from the Alexandria database"}, "values": {"filled_shells": {"Y 4d": {"electrons_per_atom": 2.2, "centre_eV": -2.23, "lower_mark_eV": -5.4, "upper_mark_eV": -0.4}, "Co 3d": {"electrons_per_atom": 7.9, "centre_eV": -1.83, "lower_mark_eV": -3.2, "upper_mark_eV": -0.7}, "Si 3p": {"electrons_per_atom": 3.1, "centre_eV": -3.13, "lower_mark_eV": -4.9, "upper_mark_eV": -0.8}}, "states_at_the_fermi_level_per_eV_per_atom": 0.47, "mean_states_per_eV_per_atom_in_ranges_from_the_fermi_level": {"−1.5 to 0 eV": 1.16, "−0.3 to 0 eV": 0.62, "0 to 0.3 eV": 0.56, "0 to 1.5 eV": 0.81}, "shares_at_the_fermi_level_percent": {"Co 3d": 38, "Y 4d": 38, "Si 3p": 8, "the rest": 15}, "states_at_the_fermi_level_per_eV_per_atom_of_its_element": {"Y 4d": 0.45, "Co 3d": 0.46, "Si 3p": 0.2}}, "ground_state": {"method": "r²SCAN", "program": "our DFT code", "energy_above_hull_meV_per_atom": 88, "magnetic_order": "antiferromagnetic"}, "notes_on_the_results": {"notes": ["Within 1.5 eV of the Fermi level the density of states, per eV and atom and averaged over about 0.1 eV, is highest (1.93) at −1.30 eV. Within 1.5 eV of the Fermi level it is lowest (0.47) at the Fermi level."]}, "run_times": {"this_property": ["Our DFT code, r²SCAN single point with density of states (10 atoms, 320 k-points, 1,764-point k-mesh for the density of states, spin-polarised): 2.6 min on 16 vCPUs (AMD EPYC)."]}}